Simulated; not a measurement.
{"formula": "ZrRuSi", "space_group": "Pnma", "property": "optical response and colour of a metal", "method": {"name": "r²SCAN", "program": "dft", "known_error": "In our tests on 21 metals, its reflectance near 633 nm missed the measured one by 4 percentage points in the median, but by 19 to 28 in copper, TiN and AuAl₂, and in an earlier test by 38 in VN."}, "notes": ["The spectrum is that of independent particles, without local fields or spin–orbit coupling. The free electrons' damping isn't calculated, but taken as 0.1 eV. The transitions between bands are smeared by 0.1 eV, and their lifetimes, which would smooth peaks and dips, are left out.", "A reflectance is a flat surface's at normal incidence, and the colour is that of its mirror reflection in daylight. They and ε are means over polarisations. The film is free-standing and has that mean ε, and the sunlight is AM1.5G. The sphere is far smaller than the wavelength, and a value for a range is a mean over photon energy.", "The lowest plasmon is taken as the first energy at which ε₁ rises through zero with an ε₂ under 2, or under 5 if that zero is sharp. The strongest peak of energy loss can lie far higher. Over 8 eV ε₁ often grazes zero, so the plasmon can be many eV wide, and another zero could have counted. Its energy hasn't been tested against measurement."], "values": {"unscreened_plasma_energy_of_free_electrons_eV": 2.32, "least_unscreened_plasma_energy_over_polarisations_eV": 2.15, "polarisation_of_plasmon_and_onset": "along b", "lowest_plasmon_eV": 20.19, "interband_onset_eV": null, "reflectance_percent": {"450 nm": 48, "550 nm": 50, "633 nm": 51, "650 nm": 51}, "permittivity_at_633_nm": {"ε1": 9.0, "ε2": 22}, "interband_ε2": {"0.5 eV": 37, "0.75 eV": 37, "1 eV": 28, "1.25 eV": 25, "1.5 eV": 23, "2 eV": 22, "3 eV": 16, "5 eV": 11}, "colour_CIELAB": {"L*": 76, "a*": 0, "b*": 2, "C*": 2}, "sunlight_absorbed_by_an_opaque_piece_percent": 48, "daylight_through_a_10_nm_film_percent": 21, "width_of_hyperbolic_range_eV": 0.0, "absorption_of_a_small_sphere_in_water_um2_per_um3": {"400 to 700 nm": 11, "700 to 1350 nm": 4.4}, "mean_interband_ε2_from_800_to_2500_nm": 30}, "structure": {"cell": {"a": 6.511, "b": 4.094, "c": 7.257}, "sites": [["Zr", "4c", -0.0004, 0.25, 0.1937], ["Ru", "4c", 0.1575, 0.25, 0.5632], ["Si", "4c", 0.2876, 0.25, 0.8882]], "relaxed_in": "r²SCAN", "starting_structure": "a calculated one from the Open Quantum Materials Database"}, "ground_state": {"method": "r²SCAN", "program": "dft", "energy_above_hull_meV_per_atom": 15, "magnetic_order": "none"}, "notes_on_the_results": {"notes": ["The free electrons' plasma energy is 2.32 eV (2.2 along a, 2.5 along b and 2.2 along c). The plasmon is given for light polarised along b, where the crystal conducts best. That polarisation's ε₁ first rises through zero at 0.33 eV, but with an ε₂ of 31 that is too damped to count as a plasmon. The lowest zero that is sharp, or has little loss, is the plasmon at 20.19 eV.", "Up to 8 eV, the mean ε₂ of the transitions between bands has a local peak of 43 at 0.6 eV. For light polarised along b, the ε₂ of the transitions between bands is already over 1 at 0.3 eV, the lowest energy that is looked at, so no onset is given. A clear window, in which it stays under 1 just above the plasmon, is looked for only where the plasmon lies under 5 eV.", "At 633 nm, depending on the polarisation, it reflects 50% along a, 50% along b and 52% along c, a contrast of 2 points.", "The absorption of a small sphere of it in water has no strong, clear peak between 0.5 and 5 eV, but rises to 42 μm² per μm³ by 5 eV. The sphere's plasmon needs ε₁ near −3.5 and a small ε₂.", "From 4.89 eV to 6.06 eV, ε₁ is negative for one polarisation and positive for another, and that is the widest of several such stretches. But to count as hyperbolic it has to be larger in size than ε₂ in both, and no such range is 0.05 eV wide. Within that stretch it comes nearest at 5.76 eV, where ε is −0.98 + 8.6i along a, 0.61 + 11i along b and 1.0 + 9.0i along c.", "The remaining notes are on the crystal's structure and ground state.", "The crystal lies 15 meV per atom above another structure of this formula, one built by analogy with a form of HfRuSi, in space group Ima2."]}, "run_times": {"this_property": ["r²SCAN single point with independent-particle optics (12 atoms, 320 k-points, 160-point k-mesh for the optics, 165 bands, k·p interpolation between the k-points): 1.9 min on 4 vCPUs (AMD EPYC)."]}}